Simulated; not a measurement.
{"formula": "La5Ir2Ag2", "space_group": "Cmce", "property": "Mössbauer parameters", "of": {"nucleus": "193Ir"}, "method": {"name": "r²SCAN", "program": "dft", "known_error": "These runs use's own PAW data, which differ from the ground state's."}, "notes": ["Spin–orbit coupling is left out, which can move the gradients at and beside Ir. In our tests it moved some heavy elements' by next to nothing, and Bi's in Bi₂Se₃ by over half."], "structure": {"cell": {"a": 15.867, "b": 7.879, "c": 8.047}, "sites": [["La", "4a", 0, 0, 0], ["La", "16g", 0.1228, 0.1681, 0.3304], ["Ir", "8f", 0, 0.1367, 0.6336], ["Ag", "8d", 0.2118, 0, 0]], "relaxed_in": "r²SCAN", "starting_structure": "a calculated one from the Alexandria database"}, "values": {"sites": {"Ir": {"isomer_shift_mm_per_s": 2.55, "quadrupole_splitting_mm_per_s": -1.6, "Vzz_1e21_V_per_m2": -10.3, "asymmetry": 0.2, "Vzz_axis": "at 46° to its shortest bond (to La)"}}}, "ground_state": {"method": "r²SCAN", "program": "dft", "energy_above_hull_meV_per_atom": 45, "magnetic_order": "none"}, "notes_on_the_results": {"notes": ["The parameters are for atoms at rest. Velocities are for the γ ray of 73 keV. The splitting has the sign of eQVzz, for the ground level's tabulated quadrupole moment Q of +751 mb (Stone, IAEA, INDC(NDS)-0833, 2021).", "By Löwdin's projections in the DFT code, Ir's d orbitals hold 8.08 electrons, and dxy + dx²−y² − (dxz + dyz)/2 − dz² is +0.03, with z along the axis of Vzz. These counts move charge from anions to cations, so they compare only between sites with like neighbours, and to about 0.03 electron. A positive imbalance makes Vzz more positive, but uneven p orbitals, which aren't counted, often outweigh it.", "The isomer shift is against Ir metal, from the density at the nucleus by a straight line that is fitted to the measured shifts of 7 sites. So few sites make the known error itself unsure, and five of them are complex ions, which we calculated in salts of our own choice."]}, "run_times": {"this_property": ["r²SCAN single point with electric field gradients (18 atoms, 384 k-points): 2.0 min on 4 vCPUs (Intel Xeon).", "r²SCAN single point with electric field gradients on a coarser k-mesh as a check (18 atoms, 200 k-points): 44 s on 4 vCPUs (AMD EPYC).", "r²SCAN single point (18 atoms, 200 k-points): 30 s on 16 vCPUs (AMD EPYC).", "Together these used 19 vCPU-minutes."]}}